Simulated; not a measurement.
{"formula": "La2Pd4Ga5", "space_group": "Fmmm", "property": "optical response and colour of a metal", "method": {"name": "r²SCAN", "program": "dft", "known_error": "In our tests on 21 metals, its reflectance near 633 nm missed the measured one by 4 percentage points in the median, but by 19 to 28 in copper, TiN and AuAl₂, and in an earlier test by 38 in VN."}, "notes": ["The spectrum is that of independent particles, without local fields or spin–orbit coupling. The free electrons' damping isn't calculated, but taken as 0.1 eV. The transitions between bands are smeared by 0.1 eV, and their lifetimes, which would smooth peaks and dips, are left out.", "A reflectance is a flat surface's at normal incidence, and the colour is that of its mirror reflection in daylight. They and ε are means over polarisations. The film is free-standing and has that mean ε, and the sunlight is AM1.5G. The sphere is far smaller than the wavelength, and a value for a range is a mean over photon energy.", "r²SCAN misplaces the f levels of La, so the transitions from or to them are unreliable.", "The lowest plasmon is taken as the first energy at which ε₁ rises through zero with an ε₂ under 2, or under 5 if that zero is sharp. The strongest peak of energy loss can lie far higher. Over 8 eV ε₁ often grazes zero, so the plasmon can be many eV wide, and another zero could have counted. Its energy hasn't been tested against measurement."], "structure": {"cell": {"a": 5.496, "b": 9.46, "c": 16.294}, "sites": [["La", "8i", 0, 0, 0.3698], ["Pd", "16m", 0, 0.1581, 0.1315], ["Ga", "4a", 0, 0, 0], ["Ga", "8e", 0.25, 0.25, 0], ["Ga", "8f", 0.25, 0.25, 0.25]], "relaxed_in": "r²SCAN", "starting_structure": "a guess, made by putting other elements into a known structure and scaling its cell"}, "values": {"unscreened_plasma_energy_of_free_electrons_eV": 3.82, "least_unscreened_plasma_energy_over_polarisations_eV": 2.62, "polarisation_of_plasmon_and_onset": "along a", "lowest_plasmon_eV": 13.19, "interband_onset_eV": null, "reflectance_percent": {"450 nm": 45, "550 nm": 52, "633 nm": 54, "650 nm": 54}, "permittivity_at_633_nm": {"ε1": -2.8, "ε2": 17}, "interband_ε2": {"0.5 eV": 67, "0.75 eV": 54, "1 eV": 39, "1.25 eV": 24, "1.5 eV": 20, "2 eV": 16, "3 eV": 11, "5 eV": 8.6}, "plasmonic_quality_−ε1/ε2_at_633_nm": 0.17, "colour_CIELAB": {"L*": 77, "a*": 0, "b*": 7, "C*": 7}, "sunlight_absorbed_by_an_opaque_piece_percent": 41, "daylight_through_a_10_nm_film_percent": 30, "width_of_hyperbolic_range_eV": 0.0, "absorption_of_a_small_sphere_in_water_um2_per_um3": {"400 to 700 nm": 20, "700 to 1350 nm": 6.1}, "mean_interband_ε2_from_800_to_2500_nm": 39}, "ground_state": {"method": "r²SCAN", "program": "dft", "energy_above_hull_meV_per_atom": 42, "magnetic_order": "none"}, "notes_on_the_results": {"notes": ["The free electrons' plasma energy is 3.82 eV (4.4 along a, 4.2 along b and 2.6 along c). The plasmon is given for light polarised along a, where the crystal conducts best. That polarisation's ε₁ first rises through zero at 4.47 eV, but with an ε₂ of 7.7 that is too damped to count as a plasmon. The lowest zero that is sharp, or has little loss, is the plasmon at 13.19 eV.", "For light polarised along a, the ε₂ of the transitions between bands is already over 1 at 0.3 eV, the lowest energy that is looked at, so no onset is given. A clear window, in which it stays under 1 just above the plasmon, is looked for only where the plasmon lies under 5 eV.", "At 633 nm, depending on the polarisation, it reflects 59% along a, 52% along b and 52% along c, a contrast of 8 points by the unrounded values.", "The absorption of a small sphere of it in water has no strong, clear peak between 0.5 and 5 eV, but rises to 58 μm² per μm³ by 5 eV. The sphere's plasmon needs ε₁ near −3.5 and a small ε₂.", "From 2.65 eV to 4.86 eV, ε₁ is negative for one polarisation and positive for another, and that is the widest of several such stretches. But to count as hyperbolic it has to be larger in size than ε₂ in both, and no such range is 0.05 eV wide. Within that stretch it comes nearest at 3.05 eV, where ε is −1.5 + 12i along a, 1.2 + 9.0i along b and −0.77 + 12i along c."]}, "run_times": {"this_property": ["r²SCAN single point with independent-particle optics (11 atoms, 288 k-points, 144-point k-mesh for the optics, 188 bands, k·p interpolation between the k-points): 5.3 min on 4 vCPUs (Intel Xeon)."]}}